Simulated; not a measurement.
{"formula": "Ti2ON", "space_group": "P4/mmm", "property": "phonon spectrum", "method": {"name": "harmonic phonons by finite displacements in r²SCAN", "program": "Our DFT code for the forces and phonopy 4.13 for the dynamical matrices, with our own scripts for the force constants, their interpolation and the sums", "known_error": "In our tests of r²SCAN, 11 of 136 crystals with a measured structure had an imaginary mode, and in 7 crystals whose lowest mode was at 20i to 73i cm⁻¹, VASP's lay within 9 cm⁻¹ of it. Those tests had phonopy's usual interpolation, and not this one, which hasn't been tested against measurement. It's least sure for the softest sound waves, which it can make too stiff or too soft, above all in layers, chains or molecules."}, "notes": ["The force constants are from frozen waves at 14 distinct wavevectors, on a superlattice that is at least 11 Å across.", "Its magnetic state has less symmetry than its space group, as has any distortion that comes with it, which can split modes, and where it makes two kinds of one named point, the softer is listed.", "The electrons are smeared by 0.15 eV, which weakens any anomaly that comes from the Fermi surface.", "The zone's boundary is listed only where a wave doubles the cell.", "The k-points can move a metal's low modes far: in our tests a denser mesh raised one by half in one metal, and made a large imaginary one real in another.", "The spectrum is that of this magnetic state, and weak moments that the real metal lacks could hide an instability.", "A negative frequency is an imaginary one."], "caution": "Some of these results are doubtful; see the notes after them.", "structure": {"cell": {"a": 3, "c": 4.247}, "sites": [["Ti", "1a", 0, 0, 0], ["Ti", "1d", 0.5, 0.5, 0.5], ["O", "1b", 0, 0, 0.5], ["N", "1c", 0.5, 0.5, 0]], "relaxed_in": "r²SCAN", "starting_structure": "an ordered model of a disordered alloy, made by putting other elements into a structure from the Materials Project or the Crystallography Open Database and relaxing it with the learned potential PET-OMat"}, "values": {"has_imaginary_modes": true, "most_imaginary_frequency_cm-1": -169, "most_imaginary_at": "M", "highest_frequency_cm-1": 566, "optical_frequencies_at_gamma_cm-1": [30, 176, 177, 459, 464, 471, 520, 520, 528], "frequencies_at_zone_boundary_cm-1": {"M": [-169, -157, 172, 176, 237, 237, 464, 467, 467, 533, 553, 553], "A": [-143, -124, 219, 244, 251, 252, 450, 454, 510, 542, 543, 544], "R": [143, 152, 189, 205, 207, 217, 449, 468, 478, 507, 510, 554], "Z": [154, 155, 155, 156, 223, 234, 455, 463, 506, 508, 510, 521], "X": [168, 182, 189, 211, 222, 239, 434, 452, 494, 510, 531, 565]}, "dispersion_cm-1": {"(ζ, 0, 0)": {"ζ = 0": [0, 0, 0, 30, 176, 177, 459, 463, 471, 520, 520, 528], "ζ = 1/8*": [52, 94, 96, 125, 161, 174, 458, 471, 478, 525, 526, 528], "ζ = 1/4*": [100, 144, 159, 163, 170, 218, 452, 483, 484, 523, 531, 543], "ζ = 3/8*": [152, 159, 187, 201, 206, 236, 440, 466, 491, 515, 531, 558], "ζ = 1/2": [168, 182, 189, 211, 222, 239, 434, 452, 494, 510, 531, 565]}, "(ζ, ζ, 0)": {"ζ = 0": [0, 0, 0, 30, 176, 177, 459, 463, 471, 520, 520, 528], "ζ = 1/8*": [86, 97, 124, 167, 175, 186, 456, 465, 492, 525, 526, 530], "ζ = 1/4": [88, 153, 163, 199, 204, 245, 448, 455, 502, 522, 526, 544], "ζ = 3/8*": [-124, 82, 147, 166, 213, 222, 462, 462, 486, 531, 542, 557], "ζ = 1/2": [-169, -157, 172, 176, 237, 237, 464, 467, 467, 533, 553, 553]}, "(0, 0, ζ)": {"ζ = 0": [0, 0, 0, 30, 176, 177, 459, 463, 471, 520, 520, 528], "ζ = 1/8*": [55, 70, 71, 101, 164, 166, 464, 468, 471, 520, 520, 528], "ζ = 1/4*": [116, 123, 124, 146, 148, 183, 463, 470, 487, 518, 518, 527], "ζ = 3/8*": [142, 145, 153, 153, 183, 230, 458, 466, 501, 512, 513, 524], "ζ = 1/2": [154, 155, 155, 156, 223, 234, 455, 463, 506, 508, 510, 521]}}, "density_of_states": {"bin_width_cm-1": 40, "percent_of_modes": [0, 1, 3, 12, 16, 14, 1, 0, 0, 0, 0, 17, 12, 20, 1], "percent_imaginary": 2.5}, "mean_frequency_cm-1": null, "zero_point_energy_meV_per_atom": null, "vibrational_entropy_J_per_K_mol_atoms": null, "isochoric_heat_capacity_J_per_K_mol_atoms": null}, "ground_state": {"method": "r²SCAN", "program": "our DFT code", "energy_above_hull_meV_per_atom": 130, "magnetic_order": "antiferromagnetic", "kind_of_order_is_decided_in_this_method": false}, "notes_on_the_results": {"notes": ["For the interpolation, each force constant is shared among its pair's periodic images, with weights that fall as the seventh power of their distance, and the shares are then adjusted to meet Born and Huang's conditions of rotational invariance and zero stress. That leaves the modes at the superlattice's own wavevectors as they were calculated.", "The imaginary modes weren't calculated again with more k-points, although too few can make one where the bands are steep.", "There are imaginary modes at 2 of the 14 wavevectors that were calculated. The lowest calculated mode is 169i cm⁻¹ at M. It has 77% of its kinetic energy on Ti and 23% on O, and moves the atoms mostly perpendicular to c. So in r²SCAN the crystal would distort at 0 K, but that functional can invent such a mode in a magnetic metal. In our test it gave a stable ferromagnet (hcp Co) a mode of about 250i cm⁻¹ in two codes, where PBEsol has a real one at 266 cm⁻¹.", "The sums over the modes don't count as values, since they need every mode to be real. With every imaginary mode, which is 2.5% of all, taken as a real one of the same size, the sums over the zone give a mean frequency of 336 cm⁻¹, a zero-point energy of 62.5 meV per atom, and at 298 K an entropy of 20.0 and a heat capacity of 19.6 J/(K·mol of atoms). The lowest gap in the spectrum runs from 254 to 434 cm⁻¹.", "The forces are those of its calculated antiferromagnetic order at 0 K.", "The dispersion's lines are in the reciprocal axes of the conventional cell, and run from Γ up to the wave that doubles the primitive cell. A point with * is interpolated, which is least sure for the lowest branches, and can make a real mode imaginary, or an imaginary one real. The moments make some equivalent directions unlike. Each line is only one of those, and its indices don't say which.", "The remaining notes are on the crystal's structure and ground state.", "The magnetic order is undecided, since the lowest states are too close to rank with confidence. Only some starts reach its moments, and DFT often gives such a metal moments that the real one lacks, so this one's may not be real."]}, "run_times": {"this_property": ["Our DFT code, r²SCAN single point, 49 runs (spin-polarised): from 20 s (8 atoms, 2,000 k-points) to 7.9 min (32 atoms, 500 k-points) on 16 vCPUs (AMD EPYC), summing to 2.6 h.", "phonopy, phonon spectrum and thermal properties from given force constants (4 atoms): 1 s on 4 vCPUs (Intel Xeon).", "phonopy, phonon spectrum and thermal properties from given force constants (4 atoms): 2 s on 1 vCPU (Intel Xeon).", "phonopy, phonon density of states from given force constants (4 atoms): 1 s on 1 vCPU (Intel Xeon).", "phonopy, phonon dispersion from given force constants (4 atoms): 1 s on 1 vCPU (Intel Xeon).", "Together these used 42 vCPU-hours."]}}